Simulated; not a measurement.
{"formula": "SrAlSn3", "space_group": "I4mm", "property": "Bader charges", "method": {"name": "r²SCAN, with Bader's analysis of the density", "program": "our DFT code", "known_error": "In our tests on over 100 crystals, our DFT code's and VASP's mean charges of an element differed by 0.01 e in the median, and by about 0.3 e at most, in perchlorates, where our DFT code's match a calculation with all the electrons."}, "notes": ["Sites are numbered by element in the order of the structure's list, and are given only where an element's atoms differ by 0.05 e or more.", "A Bader charge is not an oxidation state: in a salt it's usually smaller, and in an alloy it also counts how the atoms share the space.", "Our own script averages the atoms' charges, and gives any maximum of the density on a bond between two like atoms of a non-metal or metalloid to those atoms.", "Electrons between the atoms, as in an electride, count as an atom's unless the density has a maximum there.", "The values leave out spin–orbit coupling.", "The remaining notes are on the crystal's structure and ground state.", "r²SCAN puts grey tin, the reference for Sn, about 0.1 eV per atom too far below white tin, the metal (against the real difference in Mehl et al., arXiv:2010.07168). So a metal's formation energy can be about 0.1 eV too high for each Sn atom, as our fit to measured intermetallics also finds, with a wide scatter. That changes its energy above the hull only where elemental Sn is a competing phase."], "values": {"mean_charges_e": {"Sr": 1.43, "Al": 0.89, "Sn": -0.78}, "charges_of_unlike_sites_e": {"Sn1": -0.69, "Sn2": -0.82}, "mean_basin_volumes_Å3": {"Sr": 22.2, "Al": 15.8, "Sn": 35.2}}, "structure": {"cell": {"a": 5.313, "c": 10.17}, "sites": [["Sr", "2a", 0, 0, 0], ["Al", "2a", 0, 0, 0.3502], ["Sn", "2a", 0, 0, 0.6168], ["Sn", "4b", 0, 0.5, 0.2505]], "relaxed_in": "r²SCAN", "starting_structure": "a calculated one from the Alexandria database"}, "ground_state": {"method": "r²SCAN", "program": "our DFT code", "energy_above_hull_meV_per_atom": 102, "magnetic_order": "none"}, "notes_on_the_results": {"notes": ["The remaining notes are on the crystal's structure and ground state.", "The crystal's relaxation began in space group Fmm2 with 5 atoms in the primitive cell, and ended within 0.03 Å of the higher symmetry of space group I4mm."]}, "run_times": {"this_property": ["Our DFT code, r²SCAN single point with Bader charges (5 atoms, 600 k-points): 11 s on 4 vCPUs (AMD EPYC)."]}}